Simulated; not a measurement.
{"formula": "MgPtCuAl", "space_group": "F-43m", "property": "optical response and colour of a metal", "method": {"name": "r²SCAN", "program": "dft", "known_error": "In our tests on 21 metals, its reflectance near 633 nm missed the measured one by 4 percentage points in the median, but by 19 to 28 in copper, TiN and AuAl₂, and in an earlier test by 38 in VN."}, "notes": ["The spectrum is that of independent particles, without local fields or spin–orbit coupling. The free electrons' damping isn't calculated, but taken as 0.1 eV. The transitions between bands are smeared by 0.1 eV, and their lifetimes, which would smooth peaks and dips, are left out.", "A reflectance is a flat surface's at normal incidence, and the colour is that of its mirror reflection in daylight. They and ε are means over polarisations. The film is free-standing and has that mean ε, and the sunlight is AM1.5G. The sphere is far smaller than the wavelength, and a value for a range is a mean over photon energy. The dip is the lowest clear local minimum from 390 to 750 nm, and its place is only rough.", "r²SCAN puts the filled d bands of Cu too high, so any transitions from them begin too low, in a true metal by some tenths of an eV.", "The lowest plasmon is taken as the first energy at which ε₁ rises through zero with an ε₂ under 2, or under 5 if that zero is sharp. The strongest peak of energy loss can lie far higher. Over 8 eV ε₁ often grazes zero, so the plasmon can be many eV wide, and another zero could have counted. Its energy hasn't been tested against measurement."], "structure": {"cell": {"a": 6.124}, "sites": [["Mg", "4a", 0, 0, 0], ["Pt", "4c", 0.25, 0.25, 0.25], ["Cu", "4d", 0.75, 0.75, 0.75], ["Al", "4b", 0.5, 0.5, 0.5]], "relaxed_in": "r²SCAN", "starting_structure": "a calculated one from the Open Quantum Materials Database"}, "values": {"unscreened_plasma_energy_of_free_electrons_eV": 8.07, "lowest_plasmon_eV": 16.34, "interband_onset_eV": null, "reflectance_percent": {"450 nm": 48, "550 nm": 43, "633 nm": 74, "650 nm": 78}, "permittivity_at_633_nm": {"ε1": -8.7, "ε2": 5.0}, "dip_in_reflectance": {"wavelength_nm": 520, "reflectance_percent": 36}, "interband_ε2": {"0.5 eV": 40, "0.75 eV": 33, "1 eV": 18, "1.25 eV": 7.0, "1.5 eV": 4.1, "2 eV": 4.2, "3 eV": 15, "5 eV": 5.3}, "plasmonic_quality_−ε1/ε2_at_633_nm": 1.8, "colour_CIELAB": {"L*": 76, "a*": 23, "b*": 3, "C*": 23}, "sunlight_absorbed_by_an_opaque_piece_percent": 25, "daylight_through_a_10_nm_film_percent": 52, "absorption_of_a_small_sphere_in_water_um2_per_um3": {"400 to 700 nm": 24, "700 to 1350 nm": 1.8}, "mean_interband_ε2_from_800_to_2500_nm": 20}, "ground_state": {"method": "r²SCAN", "program": "dft", "energy_above_hull_meV_per_atom": 44, "magnetic_order": "none"}, "notes_on_the_results": {"notes": ["The mean ε₁ first rises through zero at 2.36 eV, but with an ε₂ of 7.0 that is too damped to count as a plasmon. The lowest zero that is sharp, or has little loss, is the plasmon at 16.34 eV.", "Up to 8 eV, the mean ε₂ of the transitions between bands has local peaks of 45 at 0.6 eV and 15 at 2.9 eV. It is already over 1 at 0.3 eV, the lowest energy that is looked at, so no onset is given. A clear window, in which it stays under 1 just above the plasmon, is looked for only where the plasmon lies under 5 eV.", "Between 0.5 and 5 eV, a small sphere of it in water absorbs with its most prominent peak at 2.17 eV, where its cross-section for each volume is 42 μm² per μm³ and ε is −3.9 + 5.5i. By 5 eV that cross-section has risen further, to 75. The sphere's plasmon needs ε₁ near −3.5 and a small ε₂."]}, "run_times": {"this_property": ["r²SCAN single point with independent-particle optics (4 atoms, 1,024 k-points, 50 bands, k·p interpolation between the k-points): 20 s on 4 vCPUs (AMD EPYC)."]}}